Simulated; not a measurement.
{"material": "amorphous SiO₂/largely crystalline HfO₂ with an oxide layer of 50% Sm and 50% Te", "family": "dipole layers between amorphous silica and largely crystalline hafnia", "design": {"dopant": "Sm", "codopant": "Te", "share": 50}, "added_cations_1e14_per_cm2": {"Sm": 3.63, "Te": 3.63}, "method": "Learned potentials made this structure. NEP89 quenched the two films, and PET-MAD relaxed them, and then, with every mass set to 25 u, melted the middle of the stack at 5000 K, held it at 3200 K for 4.5 ps, cooled it to 1400 K in 9 ps and then to 100 K, and relaxed it. r²SCAN in our DFT code at 500 eV (PAW, Γ point, dipole correction) then relaxed it for up to 12 steps, towards 0.12 eV/Å. Atoms tagged 0 stayed where the potentials put them, and those tagged 2 moved as one body. The undoped stacks' and crystalline oxides' values were calculated beforehand in our DFT code, with the same PAW files. A threshold shift is the vacuum step of a blank, which is the same stack with a layer of HfO₂, less this stack's. The learned potential is poor for open 4f shells, so it melted Y in place of Sm, and only the DFT relaxation tells the two apart. There Sm is trivalent, with its 4f electrons held in the core, so their levels are left out of the gap.", "check_against_measurements": "This method missed its check: for six elements, differences between mean shifts were 0.32 V off, where 0.25 was allowed and predicting no change gives 0.44. That supports a large change's direction, and not its size. The other quantities are unchecked. No measured shift was compared for Sm. No measured shift was compared for Te.", "limits": "There is no silicon channel, gate metal or fixed charge, and the layer was put at the interface by hand. The potentials have no explicit long-range electrostatics. PET-MAD's energies favour large dipoles more than r²SCAN's do, so it probably exaggerates differences between layers. The slab's free faces can set its gap. The melt's height is fixed by an assumed volume for each oxide, which the added thickness mostly repeats.", "note": "This is one small glass. Its step scatters from glass to glass by 0.6 to 1.2 V, depending on the layer, so only the mean of many is a prediction. A state's shares are as our DFT code divides it among the atoms, and another division would give other shares.", "caution": "Some of these results are doubtful; see the notes after them.", "zero_of_the_shifts": "The blank only adds HfO₂ to HfO₂, which should shift nothing, yet its vacuum step lies 0.26 ± 0.05 V from that of the stack with no layer, for an unknown cause. So the zero of these shifts is unsure by about that much, and those from the blank were mostly more negative than the measured ones.", "threshold_shift_of_all_cells_V": {"mean": -0.492, "standard_error": 0.078, "cells": 128, "mean_from_the_stack_with_no_layer": -0.228}, "r2SCAN": {"vacuum_step_hafnia_less_silica_eV": 0.925, "slab_gap_eV": 3.32, "highest_filled_state_shares": {"Si": 0.0, "O": 0.95, "Hf": 0.05, "Sm": 0.0, "Te": 0.0}, "lowest_empty_state_shares": {"Si": 0.01, "O": 0.46, "Hf": 0.05, "Sm": 0.02, "Te": 0.46}, "threshold_shift_V": -1.322, "largest_force_left_eV_per_angstrom": 0.09, "dopants": {"Sm": {"effective_coordination_number": 5.64, "oxygen_bond_angstrom": 2.344, "share_of_its_oxygens_on_Si": 0.0, "share_of_its_oxygens_on_Hf": 0.9}, "Te": {"effective_coordination_number": 2.95, "oxygen_bond_angstrom": 1.886, "share_of_its_oxygens_on_Si": 0.18, "share_of_its_oxygens_on_Hf": 0.55}}, "Si_O_Si_bridges": 45, "oxygens_on_one_Si": 6, "O_O_bonds": 0}, "structure_from_the_learned_potentials": {"cell_angstrom": [10.5, 10.5, 31.0], "elements": "Si O O Si Si Si Si O O Si Si O Si O O O O O O Si O O Si O O O O Si O Si O Si O O O O O O Si O O O Si O Si O Si Si O Si O Si Si O O Si O O O O O O O Si O Si O O O O O O O O O O Hf O O O O O O Hf Hf O Hf Hf Hf Hf O Hf O O Hf Hf Hf O O O O O O Hf Hf O O O O O O O Hf O O Hf O O O O O Hf O Hf O O O O O O O Hf O Hf O Hf Hf O O O Hf O Hf Hf O O O Sm O Te O O Sm Te Te O O Sm O O O O Te O Sm O", "tags": "1110011111001010100011011001101010001010101110000111001010011011011101011112112112111111121112112111212211211121221112212111221212211211211122111111111111111111111111", "positions_angstrom": [[8.153, 1.154, 13.045], [3.76, 4.122, 10.912], [3.832, 7.713, 11.391], [3.596, 3.694, 6.766], [5.059, 10.08, 8.586], [7.021, 5.481, 13.007], [2.653, 6.804, 12.012], [9.397, 2.206, 12.774], [8.9, 4.394, 18.66], [1.352, 9.481, 12.618], [6.963, 6.134, 8.353], [6.933, 4.547, 8.644], [9.296, 9.845, 11.092], [4.485, 0.013, 5.375], [10.179, 9.47, 18.646], [4.47, 0.942, 7.889], [1.999, 10.205, 11.318], [0.477, 1.61, 8.033], [4.698, 9.013, 7.438], [1.615, 8.083, 7.224], [3.379, 5.689, 12.969], [10.205, 5.797, 9.493], [4.222, 6.594, 6.718], [0.082, 4.232, 11.602], [8.181, 3.584, 10.781], [10.227, 4.294, 7.375], [6.672, 10.283, 8.752], [4.83, 8.635, 12.302], [5.86, 5.041, 11.973], [5.058, 1.201, 6.372], [8.342, 4.543, 13.149], [3.952, 9.093, 5.974], [10.024, 0.055, 9.864], [4.401, 7.62, 5.438], [2.312, 8.982, 6.015], [0.42, 6.954, 7.152], [1.721, 7.891, 12.825], [8.428, 6.353, 7.65], [4.222, 3.048, 9.788], [5.656, 6.439, 7.461], [10.274, 9.537, 12.353], [4.059, 3.789, 8.313], [3.498, 0.208, 10.979], [3.453, 1.701, 10.384], [7.218, 3.255, 9.54], [4.502, 2.638, 5.922], [7.608, 0.792, 7.853], [0.862, 3.185, 7.85], [8.03, 2.126, 8.724], [7.344, 7.699, 11.048], [8.112, 0.256, 11.699], [0.798, 4.923, 10.314], [9.959, 5.845, 7.891], [2.048, 3.235, 6.749], [8.697, 8.436, 10.605], [10.395, 0.1, 8.286], [6.829, 6.89, 9.77], [1.39, 3.783, 9.276], [3.802, 5.15, 6.117], [4.212, 9.775, 9.879], [4.292, 10.218, 12.356], [8.996, 0.065, 7.424], [4.474, 3.379, 13.49], [4.356, 4.496, 12.366], [0.916, 9.347, 8.025], [9.15, 3.644, 12.054], [5.786, 2.656, 9.986], [6.232, 8.749, 11.526], [6.688, 1.162, 6.537], [1.822, 6.038, 10.874], [2.917, 7.122, 7.633], [7.649, 6.852, 12.417], [5.959, 10.008, 19.114], [1.048, 8.32, 20.949], [7.356, 7.168, 19.182], [6.785, 0.277, 25.625], [6.01, 3.01, 14.836], [7.559, 9.359, 16.85], [8.715, 6.053, 23.985], [8.898, 10.13, 20.991], [1.646, 3.392, 20.872], [9.979, 4.013, 23.243], [3.273, 5.951, 16.238], [7.711, 3.308, 20.006], [6.042, 8.231, 18.149], [8.666, 6.426, 16.124], [2.641, 1.421, 19.98], [5.769, 6.49, 20.838], [0.29, 2.399, 22.358], [5.313, 5.854, 24.494], [9.175, 7.558, 21.853], [5.54, 2.378, 22.714], [6.449, 3.631, 18.393], [3.626, 9.445, 24.453], [6.932, 10.323, 20.881], [10.383, 5.95, 22.67], [7.652, 7.632, 23.278], [7.006, 4.929, 20.785], [10.448, 5.51, 20.693], [4.039, 2.193, 18.82], [6.698, 4.855, 25.468], [2.996, 0.336, 16.3], [0.418, 7.554, 23.749], [5.545, 9.896, 24.434], [2.964, 8.655, 20.496], [6.561, 8.424, 21.568], [7.459, 2.72, 23.535], [6.186, 6.198, 22.769], [0.933, 1.921, 18.881], [3.654, 7.652, 22.114], [2.037, 2.516, 23.369], [3.468, 10.376, 21.41], [2.79, 0.588, 23.197], [6.111, 7.924, 24.605], [1.653, 2.494, 14.899], [4.863, 6.718, 15.407], [4.196, 5.14, 20.626], [6.431, 0.309, 22.817], [4.671, 4.14, 23.471], [6.468, 1.905, 20.89], [3.559, 6.585, 24.996], [3.085, 4.269, 22.087], [4.54, 7.638, 19.406], [9.875, 0.757, 19.503], [8.594, 9.311, 23.896], [9.938, 0.845, 23.34], [3.87, 2.35, 21.576], [8.95, 2.44, 25.574], [8.456, 0.24, 14.394], [1.886, 5.679, 22.962], [4.506, 1.331, 24.021], [0.411, 4.118, 19.286], [8.056, 1.366, 18.901], [8.227, 0.969, 24.455], [4.772, 3.079, 16.335], [10.282, 9.327, 22.548], [8.352, 4.096, 24.67], [9.583, 2.726, 20.642], [0.901, 0.696, 21.237], [5.875, 6.032, 17.124], [2.509, 7.712, 23.752], [1.504, 9.643, 23.501], [7.654, 4.95, 17.199], [1.349, 5.566, 16.719], [4.91, 7.956, 13.747], [10.426, 0.89, 16.566], [2.161, 4.468, 18.255], [4.282, 4.351, 18.15], [1.694, 10.293, 13.993], [6.866, 9.798, 15.19], [0.767, 7.779, 16.06], [2.546, 10.034, 18.989], [9.705, 7.459, 19.668], [9.926, 7.082, 14.883], [2.989, 1.14, 14.667], [0.169, 3.796, 16.856], [6.036, 0.936, 15.711], [1.252, 9.743, 17.193], [7.663, 3.491, 15.898], [6.256, 5.41, 14.455], [5.129, 8.443, 16.329], [0.354, 6.233, 18.239], [10.281, 2.452, 15.593], [0.445, 5.52, 14.774], [5.895, 1.482, 17.942], [6.799, 1.938, 13.287]]}, "structure_after_r2SCAN": {"cell_angstrom": [10.5, 10.5, 31.0], "elements": "Si O O Si Si Si Si O O Si Si O Si O O O O O O Si O O Si O O O O Si O Si O Si O O O O O O Si O O O Si O Si O Si Si O Si O Si Si O O Si O O O O O O O Si O Si O O O O O O O O O O Hf O O O O O O Hf Hf O Hf Hf Hf Hf O Hf O O Hf Hf Hf O O O O O O Hf Hf O O O O O O O Hf O O Hf O O O O O Hf O Hf O O O O O O O Hf O Hf O Hf Hf O O O Hf O Hf Hf O O O Sm O Te O O Sm Te Te O O Sm O O O O Te O Sm O", "tags": "1110011111001010100011011001101010001010101110000111001010011011011101011112112112111111121112112111212211211121221112212111221212211211211122111111111111111111111111", "positions_angstrom": [[8.211, 1.313, 13.075], [3.853, 4.093, 11.014], [3.897, 7.74, 11.463], [3.596, 3.694, 6.766], [5.059, 10.08, 8.586], [7.12, 5.652, 13.03], [2.665, 6.849, 12.002], [9.483, 2.304, 12.724], [9.353, 4.606, 18.735], [1.324, 9.534, 12.549], [6.963, 6.134, 8.353], [6.933, 4.547, 8.644], [9.253, 9.962, 11.083], [4.485, 0.013, 5.375], [10.608, 10.026, 18.801], [4.47, 0.942, 7.889], [1.994, 10.241, 11.247], [0.477, 1.61, 8.033], [4.698, 9.013, 7.438], [1.615, 8.083, 7.224], [3.327, 5.722, 12.965], [10.237, 5.829, 9.48], [4.222, 6.594, 6.718], [0.131, 4.341, 11.602], [8.234, 3.655, 10.749], [10.227, 4.294, 7.375], [6.672, 10.283, 8.752], [4.881, 8.698, 12.346], [5.885, 5.194, 12.083], [5.058, 1.201, 6.372], [8.392, 4.641, 13.122], [3.952, 9.093, 5.974], [10.027, 0.143, 9.86], [4.401, 7.62, 5.438], [2.312, 8.982, 6.015], [0.42, 6.954, 7.152], [1.708, 7.956, 12.742], [8.428, 6.353, 7.65], [4.256, 3.075, 9.818], [5.656, 6.439, 7.461], [10.243, 9.586, 12.304], [4.059, 3.789, 8.313], [3.501, 0.216, 10.936], [3.475, 1.713, 10.343], [7.246, 3.269, 9.548], [4.502, 2.638, 5.922], [7.608, 0.792, 7.853], [0.862, 3.185, 7.85], [8.03, 2.126, 8.724], [7.36, 7.785, 10.997], [8.102, 0.393, 11.729], [0.849, 4.974, 10.297], [9.959, 5.845, 7.891], [2.048, 3.235, 6.749], [8.647, 8.592, 10.497], [10.395, 0.1, 8.286], [6.841, 6.921, 9.75], [1.39, 3.783, 9.276], [3.802, 5.15, 6.117], [4.182, 9.754, 9.846], [4.309, 10.267, 12.309], [8.996, 0.065, 7.424], [4.595, 3.564, 13.694], [4.406, 4.583, 12.47], [0.916, 9.347, 8.025], [9.196, 3.742, 12.033], [5.818, 2.67, 9.999], [6.239, 8.81, 11.497], [6.688, 1.162, 6.537], [1.912, 6.085, 10.791], [2.917, 7.122, 7.633], [7.762, 6.962, 12.344], [6.358, 10.388, 19.347], [1.494, 8.808, 21.122], [7.702, 7.627, 19.366], [7.236, 0.724, 25.841], [6.249, 3.378, 15.016], [7.755, 9.787, 16.93], [9.166, 6.5, 24.201], [9.342, 10.51, 21.234], [2.1, 3.818, 21.052], [10.43, 4.46, 23.46], [3.568, 6.407, 16.393], [8.15, 3.761, 20.254], [6.39, 8.642, 18.306], [8.93, 6.932, 16.441], [3.08, 1.868, 20.212], [6.232, 6.965, 21.061], [0.74, 2.854, 22.599], [5.763, 6.3, 24.711], [9.63, 7.99, 22.086], [5.981, 2.831, 22.953], [6.87, 4.107, 18.667], [4.076, 9.891, 24.669], [7.378, 10.788, 21.076], [10.824, 6.399, 22.896], [8.102, 8.078, 23.495], [7.542, 5.442, 20.972], [10.887, 5.968, 20.903], [4.433, 2.689, 19.047], [7.148, 5.301, 25.685], [3.264, 0.996, 15.828], [0.868, 8.001, 23.965], [5.996, 10.342, 24.651], [3.403, 9.105, 20.684], [7.022, 8.877, 21.766], [7.91, 3.166, 23.752], [6.637, 6.643, 22.976], [1.376, 2.222, 18.988], [4.091, 8.118, 22.306], [2.488, 2.963, 23.586], [3.889, 10.813, 21.616], [3.24, 1.035, 23.414], [6.561, 8.37, 24.821], [1.594, 2.802, 14.344], [5.184, 7.073, 15.609], [4.667, 5.565, 20.9], [6.881, 0.756, 23.034], [5.122, 4.587, 23.688], [6.891, 2.384, 21.127], [4.009, 7.031, 25.213], [3.521, 4.695, 22.332], [4.918, 8.007, 19.581], [10.312, 1.208, 19.813], [9.044, 9.757, 24.112], [10.388, 1.292, 23.556], [4.297, 2.766, 21.824], [9.4, 2.887, 25.79], [8.557, 0.412, 14.412], [2.336, 6.126, 23.179], [4.956, 1.777, 24.238], [0.8, 4.601, 19.526], [8.441, 1.725, 19.256], [8.678, 1.416, 24.672], [5.22, 3.695, 16.573], [10.723, 9.76, 22.806], [8.802, 4.543, 24.886], [10.038, 3.189, 20.869], [1.345, 1.176, 21.443], [6.265, 6.481, 17.284], [2.959, 8.159, 23.969], [1.954, 10.09, 23.717], [8.015, 5.304, 17.395], [1.637, 6.006, 16.849], [5.038, 8.117, 13.823], [10.677, 1.43, 16.428], [2.461, 4.928, 18.416], [4.647, 4.92, 18.464], [1.684, 10.386, 13.889], [6.936, 10.2, 15.318], [1.058, 8.34, 16.424], [3.097, 10.515, 19.155], [10.091, 7.99, 19.822], [10.156, 7.762, 15.282], [2.897, 1.451, 14.111], [0.744, 4.15, 16.684], [6.295, 1.382, 15.893], [1.722, 10.524, 17.34], [7.975, 3.889, 16.054], [6.474, 5.683, 14.529], [5.356, 8.84, 16.486], [0.577, 6.537, 18.383], [10.466, 2.973, 15.473], [0.619, 6.207, 14.964], [6.32, 1.927, 18.161], [6.92, 2.17, 13.4]]}, "notes_on_the_results": {"known_limit": "Where our DFT code holds a lanthanide's 4f shell in the core, it uses pslibrary's PAW files with an added f projector. That projector was set by agreement with VASP, so a repeat in VASP isn't wholly independent. "}, "run_times": ["melt and quench of 2 cells with the learned potential PET-MAD, 64 runs (166 atoms): 2,149 to 7,914 s each on 4 vCPUs (AMD EPYC, Intel Xeon).", "r²SCAN relaxation in our DFT code, 128 runs (166 atoms): 129 to 959 s each on 16 vCPUs (AMD EPYC, Intel Xeon).", "HSE06 single point in our DFT code, 4 runs (166 atoms): 522 to 1,186 s each on 16 vCPUs (AMD EPYC, Intel Xeon)."]}